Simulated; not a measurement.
{"material": "amorphous Ba₃₈Hf₃₈Zr₂₄ oxide", "family": "amorphous high-κ oxides", "design": {"base": "Hf", "second": "Zr", "second_percent": 24, "third": "Ba", "third_percent": 38, "fourth": null, "fourth_percent": 0, "nitrogen": 0}, "nominal_atomic_percent": {"Ba": 14.5, "Hf": 14.5, "O": 61.83, "Zr": 9.16}, "method": "One cell of this glass, which learned potentials quenched from the melt and DFT then relaxed. One cell's values scatter about the glass's. Springs kept the hot anions from pairing. So fast a quench leaves more disorder than a real glass has, and the composition may really crystallise or unmix. VASP then calculated the cells in r²SCAN+rVV10 at one k-point, without spin. A cell counts as relaxed if no force is over 0.15 eV/Å. A learned potential proposes how the ions follow a strain or a field, and directions in which it slides are pinned. That can leave one cell's modulus a fifth too high. The moduli are Voigt's averages, an upper bound. Neighbours are counted within 1.32 times the cation's usual distance to its three nearest anions, and their means are over the cations. The mean bond length averages each kind of bond's median. The formation energy is from the elements' crystals and molecules, whose runs had their own cutoff and k-meshes, with no correction. The electrons' responses are plain r²SCAN's. The spectrum is of independent electrons on a finer mesh, with the empty bands raised by HSE06's shift. Tauc's line is fitted where α is 30,000 to 200,000 per cm, and no gap is given where it ends well below the cells' lowest transitions. The index is at 633 nm, from ε∞ in a finite field, with that spectrum's dispersion.", "check_against_measurements": {"summary": "Against measurements on dense films and bulk glasses of oxides and oxynitrides, this method's mean error, and its root-mean-square error in a change, were: density 1% low and 5% (45 cases); Young's modulus 18% low and 21% (29 cases); index 1% high and 3% (34 cases); dielectric constant κ 3% low and 37% (76 cases); Tauc gap 13% low and 23% (31 cases, and 1 with no value). Over amorphous materials of all sorts, they were 1% high and 2% for 50 bond lengths, and 1% high and 13% for 53 coordination numbers. No formation energy or thermal conductivity was compared.", "properties": {"density": {"bar": "met", "least_change_taken_as_resolved": "12%"}, "Young's modulus": {"bar": "missed, with an error in a change of 21% (23% among films), against a bar of 11% and 64% for predicting no change", "least_change_taken_as_resolved": "26%"}, "refractive index": {"bar": "missed, with an error in a change of 4.1% among films, against a bar of 3.5% and 19% for predicting no change", "least_change_taken_as_resolved": "7%"}, "dielectric constant κ": {"bar": "missed, with an error in a change of 37% (45% among films), against a bar of 15% and 90% for predicting no change", "least_change_taken_as_resolved": "57%"}, "Tauc gap": {"bar": "missed, with an error in a change of 23%, against a bar of 9% and 39% for predicting no change", "least_change_taken_as_resolved": "26%"}, "mean bond length": {"bar": "missed, with an error in a change of 2.7% among films, against a bar of 2% and 22% for predicting no change", "least_change_taken_as_resolved": "4%"}, "mean coordination number": {"bar": "missed, with an error in a change of 13% (15% among films), against a bar of 10% and 69% for predicting no change", "least_change_taken_as_resolved": "17%"}}}, "atoms_in_the_cell": {"Ba": 14, "Hf": 14, "O": 60, "Zr": 9}, "density_g_per_cm3": 6.56, "youngs_modulus_gpa": 69.61, "mean_coordination": 6.297, "mean_bond_length_angstrom": 2.372, "formation_energy_ev_per_atom": -3.544, "bulk_modulus_gpa": 53.006, "shear_modulus_gpa": 27.168, "failures": [], "structure_from_the_learned_potential": {"cubic_cell_side_angstrom": 11.632, "positions_angstrom": {"Ba": [[11.548, 11.002, 0.366], [3.826, 5.1, 10.473], [4.556, 1.028, 9.335], [9.152, 2.638, 11.034], [7.493, 6.338, 4.578], [4.753, 0.756, 3.289], [3.409, 6.497, 7.308], [8.981, 10.083, 3.36], [1.035, 3.323, 1.125], [7.167, 4.824, 8.252], [11.484, 6.072, 8.835], [8.44, 2.71, 3.221], [0.874, 4.828, 4.519], [1.66, 7.183, 1.175]], "Hf": [[5.63, 8.541, 9.617], [1.67, 10.779, 3.638], [11.495, 1.443, 4.386], [3.743, 8.332, 3.967], [0.437, 8.165, 5.279], [11.574, 10.336, 7.819], [7.809, 11.257, 8.985], [6.596, 1.552, 6.447], [4.429, 5.456, 2.493], [3.052, 9.876, 6.594], [0.73, 2.531, 9.294], [7.046, 11.487, 0.278], [2.525, 1.907, 6.364], [6.001, 8.257, 1.456]], "O": [[11.104, 2.866, 3.185], [11.535, 5.548, 1.944], [2.52, 8.059, 5.595], [0.23, 9.846, 9.71], [0.377, 2.432, 6.123], [0.547, 6.486, 6.319], [1.917, 1.158, 4.427], [4.056, 9.103, 8.399], [5.539, 5.607, 6.149], [4.289, 9.282, 2.214], [7.39, 1.115, 10.244], [2.448, 11.514, 1.912], [9.693, 7.995, 9.209], [5.116, 0.334, 0.639], [6.226, 11.467, 7.616], [11.378, 11.389, 3.219], [7.174, 7.837, 11.154], [1.581, 9.076, 7.786], [10.668, 8.893, 6.587], [0.172, 1.705, 10.982], [4.907, 8.826, 5.752], [6.747, 11.554, 5.014], [10.402, 8.55, 1.046], [3.098, 10.952, 10.315], [2.179, 7.114, 9.928], [2.976, 3.899, 5.85], [7.052, 3.103, 5.28], [8.186, 1.603, 7.749], [6.283, 10.456, 10.159], [7.276, 4.333, 10.824], [0.198, 0.683, 8.076], [5.565, 6.141, 0.934], [8.806, 10.474, 10.784], [8.76, 6.357, 6.924], [3.147, 4.724, 1.207], [1.556, 8.794, 3.386], [10.623, 7.51, 3.904], [0.976, 10.331, 5.688], [4.638, 8.675, 11.395], [5.6, 2.952, 7.539], [7.906, 7.518, 2.089], [3.458, 10.42, 4.556], [1.172, 4.226, 10.2], [5.146, 3.938, 3.479], [8.551, 5.007, 2.072], [2.496, 2.486, 8.336], [3.051, 0.109, 7.167], [7.966, 8.859, 5.503], [5.42, 6.626, 9.131], [6.985, 9.994, 1.632], [4.539, 1.725, 5.602], [8.239, 1.011, 1.367], [10.55, 3.094, 8.555], [7.217, 9.128, 8.104], [9.729, 1.163, 5.302], [9.576, 11.023, 7.896], [1.884, 9.363, 0.203], [5.416, 7.267, 3.267], [2.975, 6.438, 3.44], [9.454, 6.384, 11.539]], "Zr": [[2.206, 9.124, 9.783], [6.455, 9.943, 6.195], [7.569, 5.766, 0.44], [4.99, 3.837, 5.549], [9.989, 6.734, 2.062], [10.147, 1.525, 7.253], [8.924, 8.202, 7.316], [9.14, 8.447, 11.053], [3.604, 10.488, 0.567]]}}, "structure_relaxed_by_dft": {"cubic_cell_side_angstrom": 11.623, "positions_angstrom": {"Ba": [[11.517, 10.991, 0.384], [3.843, 5.072, 10.459], [4.545, 1.032, 9.322], [9.155, 2.636, 11.051], [7.492, 6.328, 4.573], [4.752, 0.727, 3.283], [3.392, 6.479, 7.309], [8.956, 10.099, 3.36], [1.029, 3.32, 1.12], [7.183, 4.795, 8.245], [11.463, 6.057, 8.827], [8.398, 2.713, 3.216], [0.891, 4.838, 4.49], [1.691, 7.16, 1.155]], "Hf": [[5.642, 8.532, 9.603], [1.656, 10.774, 3.646], [11.467, 1.458, 4.379], [3.739, 8.32, 3.964], [0.445, 8.159, 5.28], [11.57, 10.334, 7.807], [7.807, 11.266, 8.976], [6.584, 1.542, 6.435], [4.444, 5.445, 2.496], [3.066, 9.863, 6.596], [0.72, 2.525, 9.282], [7.031, 11.48, 0.273], [2.518, 1.909, 6.349], [5.986, 8.248, 1.444]], "O": [[11.066, 2.887, 3.182], [11.54, 5.561, 1.938], [2.523, 8.06, 5.599], [0.22, 9.834, 9.701], [0.374, 2.432, 6.119], [0.56, 6.474, 6.315], [1.904, 1.155, 4.427], [4.067, 9.098, 8.387], [5.542, 5.607, 6.146], [4.277, 9.271, 2.208], [7.385, 1.123, 10.248], [2.442, 11.507, 1.918], [9.681, 7.994, 9.194], [5.096, 0.346, 0.626], [6.215, 11.463, 7.614], [11.355, 11.389, 3.223], [7.163, 7.835, 11.137], [1.584, 9.071, 7.777], [10.673, 8.873, 6.601], [0.161, 1.698, 10.971], [4.909, 8.82, 5.734], [6.754, 11.545, 5.006], [10.388, 8.559, 1.052], [3.093, 10.939, 10.301], [2.194, 7.106, 9.921], [2.978, 3.897, 5.84], [7.074, 3.118, 5.305], [8.167, 1.587, 7.759], [6.284, 10.449, 10.156], [7.268, 4.323, 10.827], [0.195, 0.699, 8.079], [5.562, 6.133, 0.926], [8.795, 10.474, 10.778], [8.766, 6.337, 6.911], [3.158, 4.705, 1.216], [1.553, 8.781, 3.39], [10.607, 7.499, 3.911], [0.968, 10.314, 5.684], [4.632, 8.67, 11.379], [5.585, 2.959, 7.529], [7.897, 7.513, 2.068], [3.452, 10.409, 4.55], [1.167, 4.221, 10.2], [5.173, 3.925, 3.478], [8.558, 5.008, 2.071], [2.49, 2.487, 8.325], [3.046, 0.112, 7.151], [7.961, 8.847, 5.499], [5.433, 6.616, 9.12], [6.956, 9.991, 1.638], [4.549, 1.718, 5.599], [8.254, 0.983, 1.374], [10.527, 3.106, 8.556], [7.21, 9.122, 8.099], [9.699, 1.176, 5.292], [9.57, 11.02, 7.881], [1.87, 9.357, 0.207], [5.413, 7.26, 3.259], [2.98, 6.418, 3.445], [9.455, 6.386, 11.514]], "Zr": [[2.199, 9.115, 9.774], [6.452, 9.931, 6.199], [7.573, 5.77, 0.44], [4.996, 3.832, 5.554], [9.989, 6.742, 2.063], [10.125, 1.528, 7.248], [8.92, 8.188, 7.304], [9.131, 8.448, 11.04], [3.591, 10.476, 0.566]]}}, "run_times": ["melt and quench on the learned potential PET-MAD-S 1.6 (with VASP's single points, to correct its pressure), 6 runs (97 to 102 atoms): 5,033 to 22,334 s each on 4 vCPUs (AMD EPYC, Intel Xeon).", "r²SCAN+rVV10 relaxation in VASP, 6 runs (97 to 102 atoms): 561 to 1,966 s each on 16 vCPUs (AMD EPYC, Intel Xeon).", "r²SCAN response to a field in VASP, 4 runs (97 to 102 atoms): 1,364 to 3,270 s each on 16 vCPUs (AMD EPYC, Intel Xeon).", "r²SCAN+rVV10 force constants in VASP, 4 runs (97 to 102 atoms): 651 to 1,901 s each on 16 vCPUs (AMD EPYC, Intel Xeon).", "r²SCAN+rVV10 elastic constants in VASP, 6 runs (97 to 102 atoms): 1,310 to 1,882 s each on 16 vCPUs (AMD EPYC, Intel Xeon).", "HSE06 levels in VASP, 4 runs (97 to 102 atoms): 340 to 474 s each on 16 vCPUs (AMD EPYC, Intel Xeon).", "r²SCAN optical spectrum in VASP, 4 runs (97 to 102 atoms): 792 to 1,245 s each on 16 vCPUs (AMD EPYC, Intel Xeon)."]}